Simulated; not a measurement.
{"series": "Knocking In, kicked with any ligands of its own, off bare amorphous InGaZnO₄, along the normal, after a modification (added HCl)", "what_changes": "the coverage, and with it the site", "about": "These values are gathered from the members' own records, and the series may have further members that aren't given here. A pair of members is compared in the methods that have both. The methods disagree on it if two put it in opposite orders, each by more than any stated margin, and it's otherwise too close to tell if one is within that margin. Signs are counted likewise. A percentage is null where the mean size is within the margin. Agreement between methods doesn't show that they're right.", "quantities": [{"quantity": "the least kick that takes it off, in eV", "methods_and_checks": ["Molecular dynamics in r²SCAN in VASP, on few k-points, with each threshold found to within 3%. Where surfaces are compared, each has one site, chosen for its few bonds to the host, and beside a foreign atom if any is. It needn't be the easiest site. A group's atoms all get the same velocity, and the threshold for a recoil of just one of them could be quite different. A sample was searched again in other functionals. Three thresholds in r²SCAN were checked against electron-beam damage. A threshold's largest part is the energy to free an atom, which was checked by 24 elements' cohesive energies, without zero-point or spin–orbit terms. In r²SCAN those are a mean of 0.36 eV (6%) off, and the differences between elements 0.51 eV (25%), of which 94% have the right sign. The three thresholds meet the marks that were set beforehand, and those differences miss theirs, of 20%. Neither check has a surface of this sort, so it's unchecked."], "members": [{"member": "none: In from atom 62, with 4 bonds to O", "note": "It probably has to squeeze past another atom.", "r²SCAN": 13.8}, {"member": "7 in the cell, or 6.0 per nm²: In from atom 71, with 5 bonds to Cl and O", "note": "InCl(OH) leaves. After a weaker kick it comes back while moving fast sideways, and might then bounce off.", "r²SCAN": 10.1}]}, {"quantity": "the frozen removal energy, in eV", "methods_and_checks": ["In VASP, on few k-points. The energy to take the kicked atoms far away with every atom frozen, theirs and the slab's, as single points on the r²SCAN structure. The slab and the free atoms are each neutral, and each the lowest that a few starting spins led to. The other methods start from r²SCAN's electronic states, and only rVV10 has long-range dispersion. Nothing relaxes, so it's more than a desorption energy. It can't be measured."], "members": [{"member": "none: In from atom 62, with 4 bonds to O", "r²SCAN": 10.32, "r²SCAN+rVV10": 10.56, "PBEsol": 10.94, "RPBE": 9.07, "HSE06": 10.08}, {"member": "7 in the cell, or 6.0 per nm²: In from atom 71, with 5 bonds to Cl and O", "r²SCAN": 12.13, "r²SCAN+rVV10": 12.42, "PBEsol": 11.85, "RPBE": 10.02, "HSE06": 12.4}], "agreement": {"margin": 0.1, "all methods": {"on_each_member's_sign": {"agree": 2, "disagree": 0}, "on_each_pair's_order": {"agree": 1, "disagree": 0}}, "r²SCAN+rVV10 against r²SCAN": {"on_each_member's_sign": {"agree": 2, "disagree": 0}, "on_each_pair's_order": {"agree": 1, "disagree": 0}, "mean_difference": 0.265, "mean_absolute_difference_as_percent_of_the_mean_size": 2.4, "mean_absolute_difference_in_changes_between_members_as_percent_of_their_mean_size": 2.8}, "PBEsol against r²SCAN": {"on_each_member's_sign": {"agree": 2, "disagree": 0}, "on_each_pair's_order": {"agree": 1, "disagree": 0}, "mean_difference": 0.17, "mean_absolute_difference_as_percent_of_the_mean_size": 4.0, "mean_absolute_difference_in_changes_between_members_as_percent_of_their_mean_size": 49.7}, "RPBE against r²SCAN": {"on_each_member's_sign": {"agree": 2, "disagree": 0}, "on_each_pair's_order": {"agree": 1, "disagree": 0}, "mean_difference": -1.68, "mean_absolute_difference_as_percent_of_the_mean_size": 15.0, "mean_absolute_difference_in_changes_between_members_as_percent_of_their_mean_size": 47.5}, "HSE06 against r²SCAN": {"on_each_member's_sign": {"agree": 2, "disagree": 0}, "on_each_pair's_order": {"agree": 1, "disagree": 0}, "mean_difference": 0.015, "mean_absolute_difference_as_percent_of_the_mean_size": 2.3, "mean_absolute_difference_in_changes_between_members_as_percent_of_their_mean_size": 28.2}}}]}